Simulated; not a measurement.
{"formula": "NbSbO4", "space_group": "Pna2_1", "property": "the electronic and static permittivities, Born charges and optical vibrations at Γ", "method": {"name": "the dielectric response, starting from the crystal as relaxed in PBEsol", "program": "our DFT code", "run_in": "PBEsol", "as_run": ["Our DFT code calculated the response to a field and the vibrations at Γ by perturbation theory in PBEsol, for the relaxed crystal."], "by_quantity": ["birefringence: PBEsol, of the electrons alone, at long wavelengths; in size", "refractive index: PBEsol, of the electrons alone, at long wavelengths"], "in_general": "Perturbation theory gives the electronic permittivity and, except in most magnets, the Born charges. Where it can't take the ground state's functional, another stands in. Harmonic vibrations give the ions' part. Against measurements, r²SCAN's electronic permittivity was typically 5% off (HSE06's 2%), at worst 31% high or 66% low, and the top frequency 3%. Across 120 crystals, r²SCAN's static permittivity was typically 4% off below 20, and 21% above. Our DFT code gives the electrons' response and force constants. A repeat uses VASP. Our own scripts take slopes where runs give only forces or Berry phases, impose symmetry and sum rules, find the modes, and apply Gonze and Lee's formulas."}, "notes": ["Our DFT code calculated the response to a field and the vibrations at Γ by perturbation theory in PBEsol, for the relaxed crystal."], "values": {"electronic_permittivity": 6.37, "static_permittivity": 68.3, "refractive_index": 2.524, "birefringence": 0.066, "lowest_optical_vibration_at_Γ_in_cm⁻¹": 46, "highest_vibration_at_Γ_without_the_longitudinal_shift_in_cm⁻¹": 880, "highest_vibration_at_Γ_with_the_longitudinal_shift_in_cm⁻¹": 889}, "structure": {"cell": {"a": 5.549, "b": 4.922, "c": 11.813}, "sites": [["Nb", "4a", 0.1114, 0.0122, 0], ["Sb", "4a", 0.0324, 0.455, 0.2526], ["O", "4a", 0.0729, 0.7022, 0.4367], ["O", "4a", 0.1324, 0.2215, 0.5409], ["O", "4a", 0.1502, 0.836, 0.8385], ["O", "4a", 0.1814, 0.1665, 0.1481]], "relaxed_in": "PBEsol", "starting_structure": "a measured one from the Crystallography Open Database"}, "notes_on_the_results": {"notes": ["Electronic permittivity ε∞, with the ions held: 6.37 along a, 6.20 along b and 6.53 along c, with a mean of 6.37. Well below the gap and above the vibrations, the mean gives a refractive index of 2.524, and the birefringence is 0.066.", "Born charges in e, as means over directions: Nb +7.67 (principal values +6.94, +7.71 and +8.35), Sb +4.36 (principal values +3.37, +4.27 and +5.45), O1 −3.20 (principal values −5.75, −2.69 and −1.16), O2 −3.08 (principal values −6.35, −1.57 and −1.31), O3 −2.69 (principal values −3.94, −3.10 and −1.03), O4 −3.06 (principal values −5.40, −2.77 and −1.02). For a shift and a field along c they are +7.19, +5.02, −2.81, −1.60, −3.32 and −4.49.", "Static permittivity, with the ions free and the cell held: 30.8 along a, 40.3 along b and 134 along c, with a mean of 68.3. Of the 61.9 that the ions add to the mean, 19.6 comes from the vibration at 46 cm⁻¹ (kinetic energy 61% Sb, 22% O and 17% Nb) and 17.0 from that at 102 cm⁻¹ (59% O and 35% Sb). The polar vibrations' mean frequency, weighted by what each adds and taken over inverse squares, is 73 cm⁻¹.", "Optical vibrations at Γ, without the longitudinal shift, run from 46 to 880 cm⁻¹, and number 69. The lowest one's kinetic energy is 61% Sb, 22% O and 17% Nb, and the highest one's 98% O. With the field that a long polar wave brings, the highest frequency in any direction is 889 cm⁻¹."]}, "run_times": {"this_calculation": ["Our DFT code, PBEsol DFPT Γ-point phonons, permittivity and Born charges with their ground state (24 atoms, 48 k-points, further k-points of its own for the field's response): 2.3 min on 16 vCPUs (Intel Xeon).", "Our DFT code, PBEsol DFPT Γ-point phonons with their ground state (24 atoms, 192 k-points): 7.8 min on 16 vCPUs (Intel Xeon).", "Together these used 2.7 vCPU-hours."]}}